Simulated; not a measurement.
{"property": "how strain changes a hop's barrier", "host": "zinc-blende ZnTe", "formula": "ZnTe", "defect": "an interstitial Cl", "symbol": "Cl_i", "method": "Plane-wave PAW DFT, in a supercell of 256 sites with one k-point away from Γ, Gaussian smearing of 0.01 eV and no symmetry, at 0 K and without vibrations, dispersion or spin–orbit coupling. The starts are the lowest form and the highest saddle of the lowest path for long-range travel that a search with elastic bands had found in r²SCAN, without strain and with an older build. r²SCAN relaxed the atoms to 0.005 eV/Å without strain, and to 0.01 at each strain of the series. The saddle, to twice those forces, came from a minimum-mode search that tested its curvature and order once but not its ends, and was mostly followed by relaxations across that mode and our own Newton steps along it. HSE06 and PBEsol each moved the atoms again, without strain. Each method has its own lattice and elastic constants, and its cutoff's middle is 450 eV in r²SCAN, 390 eV in HSE06 and 390 eV in PBEsol. Each relaxed cell was searched for lower electronic states. A strained one starts from the unstrained structure and magnetic order, so another form may come lower under strain. Dipoles come from the stress less the perfect supercell's, averaged over the defect's own symmetry. Charged formation energies have Kumagai and Oba's correction, with r²SCAN's static permittivity and its slope in the strain. Their dipoles take the band edge's own slope, in place of the program's estimated offset. A barrier is a plain difference of energies.", "known_error": "This kind missed its check against measurements. The main methods missed five measured migration volumes, all small, by 93% of their mean size on average. Only one was in a host with a gap, germanium, where r²SCAN has the right sign but over twice the size. No saddle's anisotropy was checked. A migration volume can depend on the supercell's size, mostly in oxides and Ge. In r²SCAN a larger supercell changed 13 of 77 migration volumes by over 10% and 0.5 Å³, with a median of 19% among those. Ten of them were among the 32 in oxides, and two among the five in Ge.", "definitions": "Strain and stress are positive in tension. The conventional cell's a lies along x and its b in the plane of x and y, and tensors are listed as xx, yy, zz, yz, xz and xy. The elastic dipole is minus the formation energy's slope in the strain, with the atoms' chemical potentials fixed. The relaxation volume is that energy's slope in the pressure, where 1 Å³ is 6.24 meV/GPa. It's the crystal's change of volume at a fixed number of sites. An atom's listed neighbours are only its nearest, and may leave out bonds that are over about a tenth longer. A charged defect's values depend on where its electrons go, and have the Fermi level tied to the valence band's top unless they name the conduction band. Where a strain splits either edge, dipoles and slopes take its mean. The barrier is the saddle's energy over the lowest form's, which needn't lie beside it, and leaves out the defect's formation. The migration dipole is the saddle's less the mean over the lowest form's orientations, and a positive migration volume means that pressure raises the barrier. Under biaxial strain the crystal is a film on the named plane with a free face, and under uniaxial stress a bar along the named direction with free sides, both by linear elasticity. Slopes are for the printed orientation under each equivalent plane or direction. The series takes at each sign the one that lowers the energy most, as if the defect could turn, and does so for the form and the saddle separately, so it gives the easiest copy of this hop, which needn't be enough for long-range travel. The barrier's slopes hold only while a strain splits the lowest form's orientations by less than kT.", "notes": ["This charge needn't be the stable one at a given Fermi level."], "host_crystal": {"space_group": "F-43m", "a_b_c_Å": {"r²SCAN": [6.114, 6.114, 6.114], "HSE06": [6.146, 6.146, 6.146], "PBEsol": [6.066, 6.066, 6.066]}, "volume_per_atom_Å3": {"r²SCAN": 28.57, "HSE06": 29.02, "PBEsol": 27.9}, "bulk_modulus_GPa": {"r²SCAN": 50, "HSE06": 48, "PBEsol": 50}, "elastic_constants_in_r²SCAN_GPa": {"C11": 72, "C12": 39, "C44": 34}, "band_gap_eV": {"r²SCAN": 1.8, "HSE06": 2.16, "PBEsol": 1.24}, "gap_under_pressure_meV_per_GPa": {"r²SCAN": 101.0, "HSE06": 109.3, "PBEsol": 94.1}}, "lowest_form": {"charge": -1, "net_spin_μB": 0, "structure_in_r²SCAN": {"point_group_within_0.04_Å": "-43m", "in_words": "One Cl lies between the sites, with 4 Zn at 2.54 Å.", "nearest_atoms_Å": ["Cl 0.00 0.00 0.00", "Zn 1.47 -1.47 1.47", "Zn -1.47 1.47 1.47", "Zn -1.47 -1.47 -1.47", "Zn 1.47 1.47 -1.47"]}, "Bader_charges_and_volumes_in_r²SCAN": "Cl -0.74 e and 21.0 Å³; the perfect host's Te -0.61 e and 40.1 Å³; the perfect host's Zn +0.61 e and 17.0 Å³", "elastic_dipole_eV": {"r²SCAN": [7.3, 7.3, 7.3, 0.0, 0.0, 0.0], "HSE06": [6.8, 6.8, 6.8, 0.0, 0.0, 0.0], "PBEsol": [6.7, 6.7, 6.7, 0.0, 0.0, 0.0]}, "relaxation_volume_Å3": {"r²SCAN": 23.6, "HSE06": 22.9, "PBEsol": 21.3}, "relaxation_volume_with_the_Fermi_level_at_the_conduction_band_Å3": {"r²SCAN": 7.4, "HSE06": 5.4, "PBEsol": 6.3}}, "saddle": {"charge": -1, "net_spin_μB": 0, "structure_in_r²SCAN": {"point_group_within_0.04_Å": "m", "in_words": "One Cl lies between the sites, with 1 Zn at 2.29 Å. One Te has 4 Zn at 2.54 to 2.69 Å and 1 Cl at 2.98 Å, and lies 0.73 Å from a site of Te, which in the perfect crystal has 4 neighbours at a mean 2.65 Å. The host's other largest moves are Te by 0.63 Å, Zn by 0.60 Å, Zn by 0.56 Å and Zn by 0.50 Å.", "nearest_atoms_Å": ["Te 1.01 -0.42 -1.01", "Cl -1.01 0.42 1.01", "Zn -0.60 -1.79 0.60", "Zn 2.40 -2.04 -2.40", "Zn -0.93 1.17 -1.99", "Zn 1.99 1.17 0.93", "Te -2.99 -0.47 2.99", "Zn -4.43 -1.92 4.43"]}, "Bader_charges_and_volumes_in_r²SCAN": "Cl -0.73 e and 23.7 Å³; Te -0.57 e and 36.7 Å³", "elastic_dipole_eV": {"r²SCAN": [8.4, 3.6, 8.4, 1.1, -9.0, -1.1], "HSE06": [7.9, 3.3, 7.9, 1.0, -8.3, -1.0], "PBEsol": [7.1, 2.7, 7.1, 0.9, -7.8, -0.9]}, "relaxation_volume_Å3": {"r²SCAN": 21.9, "HSE06": 21.5, "PBEsol": 18.0}, "relaxation_volume_with_the_Fermi_level_at_the_conduction_band_Å3": {"r²SCAN": 5.8, "HSE06": 4.0, "PBEsol": 2.9}}, "hop": {"largest_moves_between_its_ends": "Cl by (3.1, 0.0, 3.1) Å", "barrier_eV": {"r²SCAN": 0.94, "HSE06": 0.93, "PBEsol": 0.85}, "migration_dipole_eV": {"r²SCAN": [1.1, -3.7, 1.1, 1.1, -9.0, -1.1], "HSE06": [1.1, -3.5, 1.1, 1.0, -8.3, -1.0], "PBEsol": [0.4, -4.0, 0.4, 0.9, -7.8, -0.9]}, "migration_volume_Å3": {"r²SCAN": -1.6, "HSE06": -1.5, "PBEsol": -3.4}, "slopes_of_the_barrier": {"meV_per_%_of_biaxial_strain": {"(0 0 1), (1 0 0)": {"r²SCAN": 38, "HSE06": 36, "PBEsol": 40}, "(0 1 0)": {"r²SCAN": -62, "HSE06": -60, "PBEsol": -52}}, "meV_per_%_of_strain_under_uniaxial_stress": {"[1 1 0], [0 1 -1]": {"r²SCAN": 30, "HSE06": 28, "PBEsol": 29}, "[1 -1 0], [0 1 1]": {"r²SCAN": 8, "HSE06": 8, "PBEsol": 11}, "[1 0 -1]": {"r²SCAN": -121, "HSE06": -114, "PBEsol": -104}, "[1 0 1]": {"r²SCAN": 60, "HSE06": 55, "PBEsol": 53}}}, "classical_rates_with_an_assumed_prefactor_of_1e13_per_s": {"at_400_°C": {"log10_of_hops_per_s": {"r²SCAN": 6.0, "HSE06": 6.0, "PBEsol": 6.6}, "factor_at_1_GPa_of_pressure": {"r²SCAN": 1.2, "HSE06": 1.2, "PBEsol": 1.4}, "range_of_the_methods_in_decades": 0.7}}}, "agreement_of_the_methods": "Each of the defect's volumes and slopes has 3 methods. Of the 11 that aren't close to zero, they agree on every sign, and their range is a median 15% of the largest size.", "series_in_r²SCAN": {"hydrostatic_pressure": {"volume_change_%": [-1.5, 0.0, 1.5], "pressure_GPa": [0.77, 0.0, -0.72], "lowest_form": {"mean_distance_from_Cl_to_its_4_nearest_Zn_Å": [2.535, 2.545, 2.554]}, "saddle": {"mean_distance_from_Cl_to_its_1_nearest_Zn_Å": [2.283, 2.285, 2.286]}, "barrier_eV": [0.93, 0.94, 0.946]}, "biaxial_strain_on_(0 0 1)_unless_another_is_named": {"strain_%": [-2.0, -1.0, 0.0, 1.0, 2.0], "stress_GPa": [-1.47, -0.71, 0.0, 0.66, 1.27], "volume_change_per_unit_strain": 0.91, "lowest_form": {"mean_distance_from_Cl_to_its_4_nearest_Zn_Å": [2.533, 2.539, 2.545, 2.55, 2.556]}, "saddle": {"plane": ["(0 0 1)", "(0 0 1)", null, "(0 1 0)", "(0 1 0)"], "mean_distance_from_Cl_to_its_1_nearest_Zn_Å": [2.275, 2.279, 2.285, 2.275, 2.267]}, "barrier_eV": [0.83, 0.894, 0.94, 0.875, 0.804]}, "uniaxial_stress_along_[1 1 0]_unless_another_is_named": {"strain_%": [-1.0, 0.0, 1.0], "stress_GPa": [-0.69, 0.0, 0.66], "volume_change_per_unit_strain": 0.45, "lowest_form": {"mean_distance_from_Cl_to_its_4_nearest_Zn_Å": [2.542, 2.545, 2.548]}, "saddle": {"direction": ["[1 0 1]", null, "[1 0 -1]"], "mean_distance_from_Cl_to_its_1_nearest_Zn_Å": [2.281, 2.285, 2.273]}, "barrier_eV": [0.879, 0.94, 0.82]}}, "run_times": ["r²SCAN relaxation and search for lower states of the perfect supercell, in the DFT code (256 atoms): 494 s on 32 vCPUs (AMD EPYC).", "r²SCAN relaxation and search for lower states, in the DFT code (257 atoms): 764 s on 32 vCPUs (AMD EPYC 9755).", "r²SCAN relaxations and searches for lower states under strain of the perfect supercell, in the DFT code, 6 runs (256 atoms): 1,006 to 2,135 s each on 32 vCPUs (AMD EPYC 9755, Intel Xeon 6975P-C).", "r²SCAN relaxations and searches for lower states under strain, in the DFT code (257 atoms): 6,153 s on 32 vCPUs (Intel Xeon Platinum 8488C).", "r²SCAN saddle search and search for lower states, in the DFT code (257 atoms): 2,472 s on 32 vCPUs (AMD EPYC).", "r²SCAN saddle searches and searches for lower states under strain, in the DFT code (257 atoms): 6,101 s on 32 vCPUs (AMD EPYC 9755).", "HSE06 relaxation and search for lower states of the perfect supercell, in the DFT code (256 atoms): 110 s on one H100.", "HSE06 relaxation and search for lower states, in the DFT code (257 atoms): 127 s on one H100.", "HSE06 saddle search and search for lower states, in the DFT code (257 atoms): 131 s on one H100.", "PBEsol relaxation and search for lower states of the perfect supercell, in the DFT code (256 atoms): 418 s on 32 vCPUs (AMD EPYC 9755).", "PBEsol relaxation and search for lower states, in the DFT code (257 atoms): 338 s on 32 vCPUs (Intel Xeon 6975P-C).", "PBEsol saddle search and search for lower states, in the DFT code (257 atoms): 495 s on 32 vCPUs (Intel Xeon 6975P-C)."]}